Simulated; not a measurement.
{"material": "amorphous Si₆₇La₁₉Ti₁₄ oxide", "nominal_atomic_percent": {"La": 6.54, "O": 65.58, "Si": 23.06, "Ti": 4.82}, "how_its_cells_were_made": "The learned potential PET-MAD-S 1.6 cooled 6 melts of about 99 atoms (starting temperature 3800 to 4200 K) at 84 to 92 K/ps, with its pressure corrected to DFT's, to 45% of their starting temperature, and then to 300 K in a few ps. VASP, in r²SCAN+rVV10 without spin, then relaxed each glass's atoms and volume at 0 K. Springs kept the hot anions from pairing. So fast a quench leaves more disorder than a real glass has, and the composition may really crystallise or unmix.", "cell": "Number 3 of 6. One cell's values scatter about the glass's.", "atoms_in_the_cell": {"La": 8, "O": 66, "Si": 23, "Ti": 4}, "structure": {"method": "A learned potential's quench, last relaxed in r²SCAN+rVV10 by our DFT code.", "cubic_cell_side_angstrom": 11.251, "positions_angstrom": {"La": [[4.59, 0.21, 6.05], [4.02, 6.65, 5.86], [10.77, 2.81, 11.06], [7.11, 2.7, 5.93], [8.09, 10.26, 4.39], [1.4, 10.09, 10.85], [4.73, 8.88, 8.92], [0.24, 1.46, 6.73]], "O": [[3.96, 6.03, 10.58], [2.42, 3.18, 4.03], [0.52, 7.63, 2.83], [1.42, 2.24, 1.77], [5.89, 10.95, 4.0], [3.07, 8.49, 10.78], [6.09, 0.72, 1.64], [8.85, 6.11, 3.31], [10.16, 5.19, 7.63], [10.81, 8.98, 9.3], [5.08, 5.02, 8.47], [2.47, 0.71, 11.1], [3.61, 2.38, 9.04], [3.4, 4.52, 6.01], [3.77, 9.28, 6.69], [9.7, 6.53, 9.78], [2.41, 4.66, 8.82], [6.02, 7.34, 7.63], [7.33, 10.99, 6.47], [10.86, 5.5, 1.54], [8.0, 10.87, 9.1], [6.18, 9.63, 10.59], [8.62, 8.76, 10.67], [8.88, 1.67, 7.42], [9.83, 10.58, 7.28], [1.87, 6.49, 0.81], [10.69, 6.09, 5.27], [7.68, 5.35, 8.51], [9.46, 3.93, 9.84], [3.34, 6.98, 8.17], [8.61, 4.35, 1.38], [8.24, 7.18, 5.66], [6.56, 5.97, 1.41], [4.19, 7.36, 1.67], [9.86, 8.62, 4.39], [1.51, 9.99, 2.09], [3.22, 9.57, 4.27], [5.86, 1.87, 7.71], [2.68, 0.68, 3.47], [6.55, 9.25, 2.27], [5.64, 1.53, 10.42], [0.71, 10.12, 4.74], [0.85, 2.39, 8.85], [10.15, 3.69, 3.31], [4.84, 2.42, 5.12], [5.97, 6.92, 3.98], [4.43, 11.19, 8.53], [2.01, 3.29, 10.91], [1.08, 9.97, 7.46], [4.04, 2.34, 1.2], [9.91, 10.35, 2.42], [6.33, 5.19, 6.19], [6.36, 3.28, 0.99], [10.41, 8.07, 6.9], [4.12, 10.33, 1.97], [10.77, 0.28, 0.04], [6.91, 4.3, 3.46], [8.85, 1.41, 4.38], [8.69, 4.46, 5.56], [2.6, 1.8, 6.23], [8.23, 11.07, 0.46], [0.19, 1.55, 3.92], [1.88, 7.57, 5.66], [9.64, 1.62, 1.87], [11.14, 3.45, 5.93], [10.99, 7.94, 0.35]], "Si": [[7.03, 4.46, 1.84], [0.44, 6.88, 1.42], [1.68, 1.95, 3.36], [7.67, 10.1, 10.51], [9.96, 7.99, 10.31], [9.64, 0.11, 1.17], [3.28, 7.11, 0.33], [10.23, 4.74, 6.08], [2.84, 10.4, 2.96], [9.23, 5.22, 8.94], [5.64, 10.63, 2.42], [6.34, 5.78, 7.74], [4.93, 1.43, 8.95], [5.55, 1.93, 0.72], [9.62, 4.99, 2.48], [2.23, 3.13, 9.26], [3.35, 3.04, 5.41], [9.84, 7.44, 5.51], [8.4, 0.16, 7.63], [10.85, 9.38, 7.7], [2.58, 2.09, 0.62], [3.67, 5.66, 9.0], [9.96, 2.09, 3.44]], "Ti": [[5.89, 7.42, 2.26], [7.48, 5.77, 4.68], [2.11, 9.23, 5.88], [0.05, 9.35, 3.31]]}}, "density": {"method": "The volume that VASP's r²SCAN+rVV10 gave after the learned potential's quench.", "known_error": "It was 4% from the measured density (root mean square) in 45 oxide glasses and dense films.", "g_per_cm3": 3.5}, "thermal_conductivity": {"method": "Calculated by the harmonic theory of Allen and Feldman, in r²SCAN+rVV10 without spin, by our plane-wave PAW DFT code. That relaxed the cell's atoms again at its volume, to 0.003 eV/Å, and found its force constants by perturbation theory, at 500 eV and Γ. They were interpolated to 4×4×4 wavevectors, with the long-ranged forces of the Born charges. A mode's diffusivity sums its couplings to the others by the heat flux, and we gave that sum's delta function a Gaussian's standard deviation of 1.3 meV, which is four spacings of the lower half of the modes. The modes have Bose–Einstein statistics, and the structure is frozen at every temperature. Anharmonicity, the long free paths of sound waves, any electrons' heat and a film's interfaces are left out.", "known_error": "It usually reads low, and it failed its check on films. For about 55 bulk oxide glasses at room temperature, it gave a median 0.8 of the measured value, and 0.65 to 1.1 for eight in ten. About a quarter of those were measured as diffusivities, which we multiplied by our own heat capacities. For 19 oxide and nitride films the median was 0.8 too, but that range was 0.5 to 1.6, and it predicted the changes between one laboratory's films no better than assuming none. In–Zn and In–Ga–Zn oxides read 0.45 to 0.75, and no oxide of Hf or Zr could be checked. Other temperatures are nearly unchecked, and the cold values can be much lower still, as Si₃N₄'s was at 100 K.", "cautions": ["Some of these results are doubtful; see the notes after them."], "at_300_k_w_per_m_k": 0.695, "along_x_y_and_z_at_300_k_w_per_m_k": [0.704, 0.672, 0.71], "by_temperature_w_per_m_k": {"100 K": 0.366, "150 K": 0.493, "200 K": 0.582, "250 K": 0.647, "300 K": 0.695, "400 K": 0.762, "500 K": 0.804, "600 K": 0.831}, "notes_on_the_results": {"cautions": ["In this cell, some interpolated modes away from Γ are imaginary, and are left out."]}}, "dielectric_response": {"method": "Perturbation theory in r²SCAN+rVV10 by our DFT code, on a shifted 2×2×2 mesh, with the ions' part from the harmonic modes at Γ. One soft mode can dominate that part in a cell.", "known_error": "These weren't themselves checked against measurements. In 356 oxide cells both constants were a median 2% above those of a method in VASP, whose static constant erred by about 25% against measured oxides. That one was 1.6 to 1.8 times too high for five of nine films with much La or Zr, and only 0.4 to 0.6 of the four highest measured constants, those of Nb₂O₅, SrTa₂O₆, LaLuO₃ and a bismuth borate.", "electronic_dielectric_constant": 2.9, "static_dielectric_constant": 10.5, "mean_born_charges_e": {"La": 3.94, "O": -1.91, "Si": 3.4, "Ti": 4.02}}, "run_times": ["r²SCAN+rVV10 relaxation, perturbation theory with a field and Allen–Feldman sums in our DFT code (101 atoms): 524 s on 16 vCPUs (AMD EPYC)."]}